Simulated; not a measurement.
{"formula": "BiBr2Cl", "space_group": "C2/m", "property": "electric field gradients and quadrupole couplings", "method": {"name": "r²SCAN+rVV10", "program": "dft", "known_error": "In our tests on 74 crystals, 83 quadrupole couplings of various elements lay typically 10% from the measured ones, and within 25% four times in five, though small ones can be far off."}, "notes": ["The gradients are for atoms at rest. Vzz is the tensor's principal value of largest size. A coupling is the size of eQVzz/h, for the isotope's tabulated quadrupole moment Q (Stone, IAEA, INDC(NDS)-0833, 2021, and for Bi arXiv:2503.19488). The gradients are calculated with harder PAW data than usual, which can change the gradients at elements other than Bi by about a tenth.", "Spin–orbit coupling is left out, which can move the gradients at and beside Bi. In our tests it moved some heavy elements' by next to nothing, and Bi's in Bi₂Se₃ by over half.", "The remaining notes are on the crystal's structure and ground state.", "Without spin–orbit coupling, the gap in r²SCAN+rVV10 of a compound of Pb, Bi or Po can be far wider than the real one, as it is in PbTe and Bi₂Te₃.", "With spin–orbit coupling a gap in r²SCAN+rVV10 is usually too narrow, so it needn't be nearer the real one than the gap without."], "caution": "The crystal's structure or ground state is in some doubt; see the notes after the results.", "values": {"sites": {"Bi": {"Vzz_1e21_V_per_m2": -6.23, "asymmetry": 0.48, "Vzz_axis": "towards a neighbouring Br", "isotope": "209Bi", "quadrupole_coupling_size_MHz": 63.5, "highest_NQR_line_MHz": 10.4}, "Br": {"Vzz_1e21_V_per_m2": -24.4, "asymmetry": 0.02, "isotope": "79Br", "quadrupole_coupling_size_MHz": 182, "highest_NQR_line_MHz": 91.0}, "Cl": {"Vzz_1e21_V_per_m2": -10.4, "asymmetry": 0.19, "isotope": "35Cl", "quadrupole_coupling_size_MHz": 20.6, "highest_NQR_line_MHz": 10.3}}}, "structure": {"cell": {"a": 7.15, "b": 12.079, "c": 6.732, "beta": 110.19}, "sites": [["Bi", "4g", 0, 0.1661, 0], ["Br", "8j", 0.2465, 0.1671, 0.7414], ["Cl", "4i", 0.2235, 0, 0.2469]], "relaxed_in": "r²SCAN+rVV10", "starting_structure": "a calculated one, made by putting other elements into a structure from the Materials Project or the Crystallography Open Database and relaxing it with the learned potential PET-OMat"}, "ground_state": {"method": "r²SCAN+rVV10", "program": "dft", "energy_above_hull_meV_per_atom": 13, "magnetic_order": "none"}, "notes_on_the_results": {"notes": ["By Löwdin's projections, Bi's p orbital along the axis of Vzz holds 0.67 electrons, and the two across it 0.64 each on average. These counts move charge from anions to cations, so they compare only between sites with like neighbours, and to about 0.03 electron. In our tests an imbalance of under 0.2 electron followed the gradient poorly.", "The remaining notes are on the crystal's structure and ground state.", "Learned potentials relaxed some other structures of this formula and put them higher, and DFT didn't calculate them, so one may still be lower."]}, "run_times": {"this_property": ["r²SCAN+rVV10 single point with electric field gradients (8 atoms, 135 k-points, 800 eV cutoff): 35 s on 4 vCPUs (AMD EPYC).", "r²SCAN+rVV10 single point (8 atoms, 135 k-points): 15 s on 4 vCPUs (AMD EPYC).", "Together these used 3.3 vCPU-minutes."]}}